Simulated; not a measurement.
{"formula": "CaYRu2Si4", "space_group": "Pm", "property": "plasma frequency and Fermi velocity", "method": {"name": "r²SCAN", "program": "The DFT code and BoltzTraP2 26.3.1", "known_error": "In our tests on 28 metals, its plasma frequencies missed the measured ones by 13% in the median and were mostly too high, most of all in the magnets Fe and FeSn, at 1.7 and 2.6 times the measured."}, "notes": ["BoltzTraP2 interpolated the bands from 1060 irreducible k-points. The sums over the Fermi surface are at 300 K, without spin–orbit coupling. The plasma frequency is Drude's, unscreened. All electrons are taken to have one mean free path λ, which isn't calculated. Correlations that make electrons heavier are left out."], "structure": {"cell": {"a": 4.467, "b": 3.953, "c": 8.248, "beta": 101.59}, "sites": [["Ca", "1a", 0, 0, 0], ["Y", "1b", 0.1553, 0.5, 0.4006], ["Ru", "1a", 0.6959, 0, 0.5816], ["Ru", "1b", 0.4572, 0.5, 0.8122], ["Si", "1a", 0.2421, 0, 0.6877], ["Si", "1a", 0.6093, 0, 0.2903], ["Si", "1b", 0.5471, 0.5, 0.1094], ["Si", "1b", 0.9112, 0.5, 0.7094]], "relaxed_in": "r²SCAN", "starting_structure": "a calculated one from the Open Quantum Materials Database"}, "values": {"plasma_frequency_eV": 3.34, "rms_fermi_velocity_1e5_m_per_s": 4.72, "resistivity_times_mean_free_path_1e-16_ohm_m2": 24.0, "lowest_plasma_frequency_eV": 1.99, "highest_plasma_frequency_eV": 4.04, "resistivity_times_mean_free_path_along_best_axis_1e-16_ohm_m2": 16.0, "resistivity_times_mean_free_path_along_worst_axis_1e-16_ohm_m2": 56.8}, "ground_state": {"method": "r²SCAN", "program": "dft", "energy_above_hull_meV_per_atom": 16, "magnetic_order": "none"}, "notes_on_the_results": {"notes": ["The plasma frequency is 4.04 eV along b, 3.62 at 2° from the normal to the bc plane and 1.99 at 2° from c, with a root mean square of 3.34. On their own k-mesh, these sums have 0.34 states per eV and atom at the Fermi level.", "The resistivity times λ is 16.0 × 10⁻¹⁶ Ω m² along b, 22.4 normal to the bc plane and 56.8 along c, with a harmonic mean of 24.0."]}, "run_times": {"this_property": ["r²SCAN single point with band energies, 5 runs (8 atoms, 320 k-points): from 14 s (bands at 158 k-points) to 23 s (bands at 1,060 k-points) on 16 vCPUs (AMD EPYC), summing to 86 s.", "BoltzTraP2, band interpolation and Boltzmann transport, 3 runs (8 atoms, 4 bands): from 4 s (158 irreducible k-points) to 8 s (1,060 irreducible k-points) on 4 vCPUs (AMD EPYC), summing to 17 s.", "Together these used 24 vCPU-minutes."]}}